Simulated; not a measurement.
{"formula": "Cs4HBr2Cl", "space_group": "P2/m", "property": "effective masses", "method": {"name": "r²SCAN+rVV10 without spin–orbit coupling or phonons, as the bare bands' conductivity masses, averaged over each edge's carriers at 300 K", "program": "The DFT code and BoltzTraP2 26.3.1", "known_error": "We have no test on bands as narrow as its holes', whose masses depend strongly on the functional, and whose real carriers often hop as small polarons, while in our tests the electrons' masses of 12 semiconductors were 8% off HSE06's."}, "notes": ["A carrier's mass is the harmonic mean over directions.", "The distance to the next band is the least at one k-point, among the states within 0.1 eV of the edge.", "A density-of-states mass gives the effective density of states at 300 K, and can lie under the conductivity mass where a band isn't parabolic.", "Coordinates of k are in the reciprocal axes of the conventional cell.", "The remaining notes are on the crystal's structure and ground state.", "The gap in r²SCAN+rVV10 is typically 20 to 30% too narrow, by our tests."], "values": {"electron_mass_mₑ": 0.75, "electron_masses_by_direction_mₑ": {"along b": 0.62, "at 9° from [101]": 0.71, "at 9° from [10−1]": 1.0}, "electron_density_of_states_mass_mₑ": 1.1, "effective_density_of_conduction_states_at_300_K_per_cm3": 2.9e+19, "conduction_bottom_at": "Γ", "distance_to_the_next_conduction_band_eV": 0.0, "hole_mass_mₑ": 11, "hole_masses_by_direction_mₑ": {"along b": 5.8, "along [10−1]": 16, "along [101]": 33}, "hole_density_of_states_mass_mₑ": 8.8, "effective_density_of_valence_states_at_300_K_per_cm3": 6.6e+20, "valence_top_at": "zone-boundary point k = (0.5, 0.5, 0)", "distance_to_the_next_valence_band_eV": 1.69}, "structure": {"cell": {"a": 8.517, "b": 4.915, "c": 8.534, "beta": 109.34}, "sites": [["Cs", "2m", 0.2467, 0, 0.7702], ["Cs", "2n", 0.2336, 0.5, 0.2255], ["H", "1a", 0, 0, 0], ["Br", "1f", 0, 0.5, 0.5], ["Br", "1g", 0.5, 0, 0.5], ["Cl", "1e", 0.5, 0.5, 0]], "relaxed_in": "r²SCAN+rVV10", "starting_structure": "a calculated one from the Alexandria database"}, "ground_state": {"method": "r²SCAN+rVV10", "program": "dft", "energy_above_hull_meV_per_atom": 46, "magnetic_order": "none"}, "run_times": {"this_property": ["r²SCAN+rVV10 single point with band energies (8 atoms, 32 k-points, bands at 46 k-points): 10 s on 4 vCPUs (AMD EPYC).", "r²SCAN+rVV10 single point with band energies, 4 runs (8 atoms, 32 k-points): from 7 s (bands at 253 k-points) to 26 s (bands at 320 k-points) on 16 vCPUs, summing to 59 s.", "BoltzTraP2, band interpolation and Boltzmann transport (8 atoms, 3 bands, 545 irreducible k-points): 4 s on 4 vCPUs (AMD EPYC).", "Together these used 17 vCPU-minutes."]}}